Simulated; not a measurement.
{"formula": "Rb2KTl3Cl6", "space_group": "C2/m", "property": "phonon spectrum", "method": {"name": "harmonic phonons by finite displacements in r²SCAN+rVV10", "program": "The DFT code for the forces and phonopy 4.13 for the interpolation, with our own scripts for the force constants and sums", "known_error": "In our tests of r²SCAN on insulators without moments, the highest optical frequency at Γ, without any longitudinal shift, was typically 1.3% from the measured one (91 crystals) and the entropy at 298 K 1.2% (62), with nine in ten within about 6 and 4%, but one soft polar mode was 30% too low."}, "notes": ["The force constants are from frozen waves at 6 distinct wavevectors, on a superlattice that is at least 9 Å across.", "The LO–TO splitting is from Born charges and ε∞ found by perturbation theory with r²SCAN.", "The optical frequencies at Γ are without the shift of the longitudinal modes.", "On a superlattice under 10 Å across the displacements may be off by 5% or more, since it has few of the long waves on which they rest.", "The sums over the modes are given whether or not the crystal survives to each temperature, and leave out anharmonicity and thermal expansion.", "An instability between the calculated wavevectors could be missed, as could a weak one to a uniform strain.", "The Debye temperature is that of a Debye spectrum with the same mean frequency, and can lie far from the usual one, which rests on the sound waves.", "The dispersion's lines are in the reciprocal axes of the conventional cell, and run from Γ up to the wave that doubles the primitive cell. A point with * is interpolated, which is least sure for the lowest branches, and can make a real mode imaginary. At ζ = 0 the longitudinal modes have their shift for that direction. On a superlattice under 10 Å across, a low mode with * can be off by half or more, as one was in our test of HfVGe.", "Wavevectors q are in the reciprocal axes of the conventional cell.", "The vibrations are calculated without spin–orbit coupling, which can shift them with such heavy atoms.", "The remaining notes are on the crystal's structure and ground state.", "Without spin–orbit coupling, the gap in r²SCAN+rVV10 of a halide of Tl or Pb is typically about 10% too narrow.", "With spin–orbit coupling a gap in r²SCAN+rVV10 is usually too narrow, so it needn't be nearer the real one than the gap without."], "values": {"has_imaginary_modes": false, "highest_frequency_cm-1": 188, "optical_frequencies_at_gamma_cm-1": [19, 20, 24, 24, 37, 38, 46, 48, 48, 49, 74, 77, 77, 80, 90, 104, 106, 110, 119, 119, 121, 123, 123, 124, 125, 127, 128, 134, 134, 146, 148, 156, 157], "highest_longitudinal_frequency_at_gamma_cm-1": 188, "frequencies_at_zone_boundary_cm-1": {"q = (1, 0, 0)": [12, 12, 15, 15, 24, 25, 37, 37, 41, 46, 48, 49, 49, 60, 64, 76, 82, 93, 106, 113, 116, 120, 121, 122, 123, 123, 124, 125, 127, 128, 135, 144, 153, 156, 160, 179], "q = (0, 0, 1/2)": [20, 21, 26, 30, 33, 38, 41, 41, 49, 51, 53, 60, 62, 63, 70, 72, 85, 88, 90, 94, 103, 104, 106, 118, 118, 127, 132, 133, 133, 134, 146, 148, 150, 153, 172, 178], "q = (1/2, 1/2, 0)": [23, 24, 30, 31, 36, 37, 38, 41, 41, 44, 45, 47, 60, 61, 68, 77, 84, 95, 105, 106, 111, 119, 120, 120, 122, 122, 124, 125, 125, 127, 130, 131, 146, 146, 156, 157], "q = (1, 0, 1/2)": [26, 27, 31, 32, 38, 39, 42, 42, 45, 51, 51, 53, 56, 61, 62, 76, 76, 87, 88, 99, 103, 106, 110, 117, 122, 128, 132, 132, 133, 134, 134, 143, 157, 166, 169, 184], "q = (1/2, 1/2, 1/2)": [30, 32, 32, 34, 38, 40, 41, 42, 49, 57, 57, 62, 66, 69, 81, 82, 86, 90, 92, 99, 101, 103, 105, 109, 116, 118, 127, 130, 130, 136, 136, 138, 145, 146, 152, 157]}, "dispersion_cm-1": {"(ζ, 0, 0)": {"ζ = 0": [0, 0, 0, 19, 20, 24, 24, 37, 38, 46, 48, 49, 55, 74, 77, 77, 81, 91, 104, 106, 119, 119, 119, 121, 123, 123, 124, 125, 127, 128, 134, 142, 148, 156, 157, 188], "ζ = 1/2*": [7, 7, 17, 18, 24, 24, 28, 32, 41, 46, 48, 49, 56, 63, 70, 77, 86, 93, 103, 106, 117, 120, 121, 123, 123, 124, 124, 125, 127, 128, 137, 144, 149, 154, 158, 185], "ζ = 1": [12, 12, 15, 15, 24, 25, 37, 37, 41, 46, 48, 49, 49, 60, 64, 76, 82, 93, 106, 113, 116, 120, 121, 122, 123, 123, 124, 125, 127, 128, 135, 144, 153, 156, 160, 179]}, "(0, ζ, 0)": {"ζ = 0": [0, 0, 0, 19, 20, 24, 24, 37, 38, 46, 48, 48, 60, 74, 77, 77, 80, 90, 104, 106, 110, 119, 121, 121, 123, 123, 124, 127, 128, 134, 134, 146, 148, 157, 157, 183], "ζ = 1/2*": [25, 26, 30, 33, 35, 36, 37, 40, 42, 44, 45, 53, 54, 60, 65, 79, 90, 93, 104, 106, 109, 120, 120, 122, 122, 124, 124, 124, 125, 126, 130, 132, 145, 145, 154, 159], "ζ = 1": [12, 12, 15, 15, 24, 25, 37, 37, 41, 46, 48, 49, 49, 60, 64, 76, 82, 93, 106, 113, 116, 120, 121, 122, 123, 123, 124, 125, 127, 128, 135, 144, 153, 156, 160, 179]}, "(0, 0, ζ)": {"ζ = 0": [0, 0, 0, 19, 20, 24, 24, 37, 38, 46, 48, 49, 55, 74, 77, 77, 81, 92, 104, 106, 110, 119, 119, 121, 123, 124, 125, 127, 127, 133, 134, 146, 148, 156, 157, 184], "ζ = 1/4*": [10, 19, 24, 27, 28, 29, 34, 34, 42, 48, 50, 54, 56, 70, 74, 77, 84, 89, 98, 99, 108, 110, 112, 118, 124, 125, 130, 131, 132, 132, 140, 146, 151, 154, 164, 182], "ζ = 1/2": [20, 21, 26, 30, 33, 38, 41, 41, 49, 51, 53, 60, 62, 63, 70, 72, 85, 88, 90, 94, 103, 104, 106, 118, 118, 127, 132, 133, 133, 134, 146, 148, 150, 153, 172, 178]}}, "density_of_states": {"bin_width_cm-1": 10, "percent_of_modes": [0, 1, 6, 13, 7, 7, 5, 5, 5, 3, 6, 8, 12, 9, 5, 4, 2, 1, 0]}, "mean_frequency_cm-1": 89, "mean_frequency_by_element_cm-1": {"Rb": 79, "K": 114, "Tl": 42, "Cl": 113}, "debye_temperature_of_the_mean_frequency_K": 172, "widest_gap_cm-1": 0, "zero_point_energy_meV_per_atom": 16.6, "vibrational_free_energy_meV_per_atom": {"50 K": 14, "100 K": 5, "200 K": -30, "298 K": -76, "600 K": -262, "1000 K": -569}, "vibrational_entropy_J_per_K_mol_atoms": {"50 K": 11.6, "100 K": 24.4, "200 K": 40.3, "298 K": 49.9, "600 K": 67.2, "1000 K": 79.9}, "isochoric_heat_capacity_J_per_K_mol_atoms": {"50 K": 14.9, "100 K": 21.3, "200 K": 23.9, "298 K": 24.5, "600 K": 24.8, "1000 K": 24.9}, "isochoric_specific_heat_at_298_K_J_per_g_K": 0.284, "mean_on_site_force_constant_N_per_m": {"Rb": 37, "K": 33, "Tl": 26, "Cl": 29}, "rms_displacement_along_one_axis_at_298_K_Å": {"Rb": 0.169, "K": 0.169, "Tl": 0.178, "Cl": 0.178}, "rms_displacement_along_one_axis_at_0_K_Å": {"Rb": 0.056, "K": 0.067, "Tl": 0.048, "Cl": 0.071}, "rms_displacement_by_axis_at_298_K_Å": {"Rb": {"a": 0.18, "b": 0.161, "c": 0.172}, "K": {"a": 0.17, "b": 0.164, "c": 0.175}, "Tl": {"a": 0.178, "b": 0.177, "c": 0.175}, "Cl": {"a": 0.183, "b": 0.175, "c": 0.175}}}, "structure": {"cell": {"a": 19.738, "b": 4.522, "c": 9.077, "beta": 103.21}, "sites": [["Rb", "4i", 0.3343, 0, 0.6703], ["K", "2a", 0, 0, 0], ["Tl", "2c", 0, 0, 0.5], ["Tl", "4i", 0.3329, 0, 0.166], ["Cl", "4i", 0.1613, 0, 0.0751], ["Cl", "4i", 0.1654, 0, 0.583], ["Cl", "4i", 0.497, 0, 0.2415]], "relaxed_in": "r²SCAN+rVV10", "starting_structure": "a calculated one from the Alexandria database"}, "ground_state": {"method": "r²SCAN+rVV10", "program": "dft", "energy_above_hull_meV_per_atom": 25, "magnetic_order": "none"}, "notes_on_the_results": {"notes": ["The zone's boundary is listed only where a wave doubles the cell. The softest mode there has 62% of its kinetic energy on Tl, 20% on Cl and 14% on Rb, and moves the atoms mostly along c. Tl moves furthest.", "The spectrum has no gap wider than 6 cm⁻¹."]}, "run_times": {"this_property": ["r²SCAN+rVV10 single point (12 atoms, 48 k-points): 24 s on 4 vCPUs (Intel Xeon).", "r²SCAN+rVV10 single point, 105 runs: from 8 s (12 atoms, 48 k-points) to 45 s (24 atoms, 24 k-points) on 16 vCPUs (Intel Xeon), summing to 37 min.", "r²SCAN DFPT permittivity and Born charges with their ground state (12 atoms, 24 k-points, further k-points of its own for the field's response): 16 s on 16 vCPUs (Intel Xeon).", "phonopy, phonon spectrum and thermal properties from given force constants (12 atoms): 4 s on 4 vCPUs (AMD EPYC).", "phonopy, phonon density of states from given force constants (12 atoms): 2 s on 4 vCPUs (AMD EPYC).", "phonopy, phonon dispersion from given force constants (12 atoms): 1 s on 4 vCPUs (AMD EPYC).", "Together these used 9.8 vCPU-hours."]}}